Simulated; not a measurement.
{"formula": "MgB2", "space_group": "P6/mmm", "property": "sound speeds, the Debye temperature, and rough estimates of the thermal conductivity", "method": {"name": "Christoffel's equation for sound, starting from the crystal as relaxed in vdW-DF2", "program": "VASP 6.6.1", "run_in": "vdW-DF2", "by_quantity": ["Debye temperature, longitudinal speed of sound, transverse speed of sound: vdW-DF2, from the elastic constants"], "in_general": "The elastic constants, from strained cells in the ground state's own method, give the speeds and the Debye temperature. Cahill's model gives the conductivity of a glass, and Slack's formula a rough one for the crystal, with no scattering calculated and the anharmonicity guessed from Poisson's ratio. In our test on 51 measured crystals, with r²SCAN's elastic constants, Slack's was typically off by a factor of 2.6, either way. The ground state's own program gives the stresses. Our own scripts fit the elastic constants to them, and apply the published formulas."}, "structure": {"cell": {"a": 3.085, "c": 3.547}, "sites": [["Mg", "1a", 0, 0, 0], ["B", "2d", "1/3", "2/3", 0.5]], "relaxed_in": "vdW-DF2", "starting_structure": "a measured one from the Crystallography Open Database"}, "values": {"longitudinal_sound_speed_of_a_polycrystal_in_km/s": 10.43, "shear_sound_speed_of_a_polycrystal_in_km/s": 6.41, "Debye_mean_of_the_sound_speeds_in_km/s": 6.81, "highest_sound_speed_in_any_direction_in_km/s": 12.51, "lowest_sound_speed_in_any_direction_in_km/s": 4.62, "acoustic_impedance_of_a_polycrystal_in_MRayl": 27.2, "Debye_temperature_from_the_elastic_constants_in_K": 949, "least_lattice_thermal_conductivity_at_300_K_by_Cahill's_model_in_W/(m_K)": 1.71, "lattice_thermal_conductivity_at_300_K_by_Slack's_formula_in_W/(m_K)": null}, "notes_on_the_results": {"notes": ["Sound, from the elastic constants by VASP's vdW-DF2: in a polycrystal 10.43 km/s lengthwise and 6.41 in shear, from a bulk modulus of 141 GPa, a shear modulus of 107 GPa and a density of 2.61 g/cm³. Its acoustic impedance is 27.2 MRayl.", "The three waves' speeds in km/s are 12.51, 8.24 and 4.62 along a; 10.04, 4.62 and 4.62 along c. Over all directions they range from 4.62 to 12.51.", "Debye temperature: 949 K, from a mean speed of 6.81 km/s, which is over the single crystal's directions and weights the slowest waves most.", "Cahill's model gives 1.71 W/(m K) at 300 K for the conductivity that its lattice would have as a glass, which is roughly the least that it could have.", "In vdW-DF2 it is a metal, whose electrons carry and scatter heat, so Slack's estimate is left out."]}, "run_times": {"this_calculation": ["The learned potential PET-OMat, finite-difference Hessian to precondition DFT's relaxation, 4 runs (3 atoms): 1 to 10 s each on 4 vCPUs (AMD EPYC), summing to 19 s.", "VASP, vdW-DF2 relaxation in a fixed cell for the elastic constants, 4 runs (3 atoms, 12,096 k-points): from 37 s (1 step) to 8.7 min (5 steps) on 16 vCPUs, summing to 13 min.", "Together these used 3.6 vCPU-hours."]}}